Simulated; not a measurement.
{"title": "NH₃ breaking the Si–O back bond of (*O)₂SiF₂, on amorphous SiO₂ with 4.1 OH per nm² (after 1 HF), at site 1", "sort": "cleavage of a back bond", "process": "chemical etching, by neutral molecules or atoms in a vacuum, with no ions, light or solvent", "equation": "(*O)₂SiF₂ + NH₃(g) → (*O)SiF₂(NH₂) + *OH", "notation": "A star marks an atom that is bound to the rest of the solid, a dot a dangling bond, and (g) one molecule or atom in the gas.", "surface": "amorphous SiO₂ with 4.1 OH per nm². On the reacting Si atom, F took the place of OH. The surface had already been through (*O)₃SiF + HF(g) → (*O)₂SiF₂ + *OH. Each earlier step gave the lowest such product that a search found, whatever its barrier. The values are those of this slab's site 1 alone, and a glass's other sites can differ widely, even with the same formula.", "molecules": ["NH₃, ammonia"], "series": [{"series": "A molecule breaks one of a surface atom's bonds (the proton's relay: none; the surface: amorphous SiO₂ with 4.1 OH per nm²; the site: 1; the bond: to *O (a back bond); the atom's end groups: F₂; the atom's bonds to the solid: 2; the earlier steps: 1 × HF)", "what_changes": "the etchant", "here": "NH₃"}, {"series": "A molecule breaks one of a surface atom's bonds (the etchant: NH₃; the proton's relay: none; the atom's end groups: F₂; the atom's bonds to the solid: 2; the earlier steps: 1 × HF; the kind of bond: one to the solid)", "what_changes": "the surface and its site", "here": "amorphous SiO₂ with 4.1 OH per nm²; site 1; (*O)₂SiF₂; bond to *O (a back bond)"}, {"series": "A molecule breaks one of a surface atom's bonds (the etchant: NH₃; the proton's relay: none; the surface: amorphous SiO₂ with 4.1 OH per nm²; the site: 1; the atom's end groups at first: F; the kind of bond: one to the solid; the earlier steps' gas: HF)", "what_changes": "the number of earlier steps on that atom", "here": "1, (*O)₂SiF₂, bond to *O (a back bond)"}], "method": {"slab": "The slab was cut from a glass that the learned potential PET-MAD-S 1.6 quenched from the melt, and that r²SCAN+rVV10 relaxed to zero stress. Its lower part is held, and the cut bonds there are capped with H or OH. That potential chose which silanols to condense, and annealed the top, and r²SCAN+rVV10 then chose among several forms. For this record DFT relaxed all but the 34 held atoms of the slab's 102 (Si₂₉H₁₂O₅₉F₂), in a periodic cell of 12.05 by 12.04 Å at 91° (1.45 nm²) that is 27.5 Å high. The cell's sides and the held atoms' places were set beforehand, with our DFT code, another plane-wave PAW code.", "dft": "Plane-wave PAW DFT in VASP 6.6.1, with a cutoff of 500 eV, the Γ point alone, Gaussian smearing of 0.01 eV and a dipole correction. Each gas is one molecule in a box, at the same cutoff. The PAW datasets are VASP's F_GW_new, H_GW, N_GW_new, O_GW_new and Si, whose projectors are applied in real space on slabs. Structures were converged on r²SCAN+rVV10's own forces, to 0.03 eV/Å unless a doubt says otherwise, by our optimiser, in which a learned potential only chooses the next point. Each energy is then a single point from a fresh start, with its total moment held at a whole number. Where a closed shell on a slab had orbitals that polarise easily, or a narrow gap, a start with opposed moments was tried too, and a triplet if that won, if the gap was narrow or, in r²SCAN+rVV10, if one atom had filled and empty levels close together. A molecule with a small gap was tried at other total moments. Other methods began from r²SCAN+rVV10's moments, and on a slab kept an open shell's total. The lowest state is given, and that search can miss a lower one. The values in HSE06-D3(BJ), rev-vdW-DF2 and RPBE are such single points on r²SCAN+rVV10's structures, and not those methods' own minima or saddles. RPBE has no dispersion term, so can put a state that dispersion binds, as it does a large adsorbed molecule, far too high. Short launches in RPBE start each run, seed its spins, and print the charges of r²SCAN+rVV10's orbitals, which they then hold still. Their energies and forces, of which VASP can warn, aren't used. HSE06's exact exchange is on VASP's coarser grid (PRECFOCK = Fast), which by an estimate puts about 1% of such cases off by 0.02 to 0.05 eV, or over 10% of a small value.", "search": "Paths were searched with the potential PET-MAD (PET-MAD-S 1.6, learned from r²SCAN without spin), with D3(BJ) added. From 2 choices of reacting atoms it relaxed 229 poses with the bonds half made, tried to climb from 28 of them to saddles, and drove the bonds from 16 other starts, and found 40 paths, repeats included. 7 of the lowest paths were then tried in DFT. The record gives one that runs downhill from the gas if there is one, and otherwise the lowest, preferring those without side reactions. Each saddle has a negative curvature in DFT, and was followed down on both sides. A lower path, or another reaction altogether, may exist. Any barrier between the gas and the path's start wasn't searched for in DFT. Beside those counts, a second search from 40 new starts, with another learned potential, offered DFT two further paths. The lowest product was also sought by a second search, from new starts.", "clusters": "A value “on a cluster” is the slab's in HSE06-D3(BJ), plus the named method's less HSE06-D3(BJ)'s on H9F2NO3Si3, which is cut from each structure around the reacting atoms, with H on its 5 cut bonds. A gas is its own cluster. Those runs are PySCF's, all-electron and scalar-relativistic (X2C), with density fitting and no counterpoise correction. The functionals are in x2c-TZVPPall with added diffuse functions, and the VV10 and rVV10 terms are evaluated on densities that were converged without them. CCSD(T) is on restricted Hartree–Fock orbitals in x2c-TZVPPall, with a frozen core, and without the empty natural orbitals that MP2 and HSE06 hardly fill. MP2 adds those orbitals and the step to x2c-QZVPPall with diffuse functions, without extrapolating. Whatever the cluster leaves out, such as most of a molecule's binding by dispersion, stays the hybrid's. In six steps of deposition, ωB97M-V's values on a cluster lay a mean 0.07 eV (6%) from its values on the whole slab in our DFT code, mostly binding more, and 0.19 eV (25%) for one adsorption.", "zero_point_terms": "They are harmonic, from the vibrations of 10 atoms at and around the reacting bonds, with all the others held. DFT's are from central differences of 0.03 Å, which soften the turning of an X–H, so that a free H₂'s or HF's reads up to about 200i cm⁻¹. "}, "known_errors": ["Where 17 saddles from the same search were set against experiments, mostly for small molecules on silicon and metals, r²SCAN+rVV10's energy from the gas was off by 0.38 eV on average (70% of their mean size), and too low in 16. Against seven measured activation energies of eliminations from silanes, halodisilanes and germanes in the gas, r²SCAN+rVV10 with zero-point terms was off by 0.18 eV on average (8%), and missed our mark on the changes between like reactions (0.28 eV off, or about 100% of their mean size). On those molecules ωB97M-V (7%) and CCSD(T) (5%) met our marks. The highest step of one atom's removal didn't predict the measured activation energies of eight whole etches of Si and SiO₂, and missed our mark. Three of those, all by halogens or their atoms, had a stage for which no path to a stable product was found, and the other five were off by 0.8 eV on average (about 80%). These checks, and any counts of repeated searches, are from calculations in our DFT code, another code. The quickest 26 of 28 steps that were searched afresh in both codes had the same sort of outcome, though in one a search found only a part of the path. Their r²SCAN+rVV10 barriers and other energies differed by a mean 0.018 eV (under 2%), and by at most 0.05 eV but for two reaction energies (0.13 and 0.28 eV), whose searches probably found different products. The other 2 weren't compared.", "In a random 44 steps with a whole barrier, a harder search from another seed moved that by a mean 0.04 eV (3%), and lowered no highest saddle by over 0.05 eV, but in two it found only a barrier 0.3 or 0.5 eV (5 or 48%) higher. Of eight with a partial or stray path, it lowered one by 1.05 eV (75% of those barriers' mean). Of 11 with no barrier, it gave a saddle in one. ", "Energies are electronic ones, extrapolated to no smearing, with no zero-point, thermal or entropy terms and no spin–orbit coupling. They hold for this slab and coverage, and the slab's size wasn't varied for this case.", "A surface that earlier steps prepared may not be in its lowest form. "], "doubts": ["This is one patch of 1.5 nm² of one glass, whose sites differ from each other and from other patches'. It has strained small rings, and hollows about 5 Å deep.", "Some of these results are doubtful; see the notes after them."], "reacting_bonds": {"mechanism_searched": "The reacting Si atom gains NH₂, and the O atom from which it parts gains H.", "site_and_mechanism": "directly", "bonds_to_form": ["Si74–N103", "O78–H104"], "bonds_to_break": ["N103–H104", "Si74–O78"]}, "outcome": "One saddle was found on the path.", "values": [{"quantity": "barrier, for a part of the step", "definition": "The energy of the saddle less that of the adsorbed complex. The path itself starts 0.51 eV above the latter, and no barrier between those two was calculated.", "eV": {"r²SCAN+rVV10": 1.38, "CCSD(T) on a cluster": 1.59, "HSE06-D3(BJ)": 1.44, "rev-vdW-DF2": 1.27, "RPBE": 1.41, "ωB97M-V on a cluster": 1.53}}, {"quantity": "saddle's energy from the gas, for a part of the step", "definition": "The energy of the saddle less that of the reactants apart. It's negative where the saddle lies below the gas's level.", "eV": {"r²SCAN+rVV10": 0.57, "CCSD(T) on a cluster": 0.81, "HSE06-D3(BJ)": 0.64, "rev-vdW-DF2": 0.48, "RPBE": 1.07, "ωB97M-V on a cluster": 0.74}}, {"quantity": "reverse barrier, for a part of the step", "definition": "The energy of the saddle less that of the path's end.", "eV": {"r²SCAN+rVV10": 0.6, "CCSD(T) on a cluster": 0.71, "HSE06-D3(BJ)": 0.67, "rev-vdW-DF2": 0.52, "RPBE": 0.75, "ωB97M-V on a cluster": 0.69}}, {"quantity": "adsorption energy", "definition": "The energy of the adsorbed complex less that of the reactants apart. It's negative where the gas binds, before it reacts. Only places near the reacting sites were searched.", "eV": {"r²SCAN+rVV10": -0.82, "CCSD(T) on a cluster": -0.78, "HSE06-D3(BJ)": -0.8, "rev-vdW-DF2": -0.79, "RPBE": -0.34, "ωB97M-V on a cluster": -0.79}}, {"quantity": "reaction energy", "definition": "The energy of the path's end less that of the reactants apart. It's negative where the step releases energy. The product is the minimum in which this path ends, and may not be the lowest.", "eV": {"r²SCAN+rVV10": -0.03, "CCSD(T) on a cluster": 0.11, "HSE06-D3(BJ)": -0.04, "rev-vdW-DF2": -0.05, "RPBE": 0.31, "ωB97M-V on a cluster": 0.06}}], "notes": ["Where two minima follow each other on the path, the saddle between them wasn't located. They can differ in conformation or in bonding.", "A separate search over sites and conformers found no product of this equation alone that lies more than 0.05 eV below this path's.", "No rate is given, since the barrier or the vibrations that were calculated don't support one."], "states": {"about": "All of these are r²SCAN+rVV10's, unless a key names another method. An atom's number is its place in the cell, and a bonded neighbour is any atom within about 1.3 times the sum of the covalent radii, which at a saddle can be a mere contact. Energies count from the surface before the step, with any arriving gas far away. An imaginary wavenumber is from DFT's curvature along a direction that the optimiser's model gave, so its size is roughly a lower limit. Stiff vibrations are the harmonic ones above 1300 cm⁻¹, of the atoms around the reacting bonds alone. A slab's gap and edges are those of the whole thin slab at its k-points, surface states and underside included, so they aren't the material's own. Where a molecule has no bound empty level, its LUMO is a state of its box. The dipole is the whole cell's, and is positive where its positive end is on top. Bader's charges are from VASP's smooth valence density, in basins that critic2 found, and in tests lay up to 0.23 e from those of our DFT code (about 6% of Si's, and 10% of H's). ", "in_order": [{"state": "the surface before the step", "is": "a minimum", "lengths_Å": {"Si74–O78": 1.59}, "bonded_neighbours_Å": {"Si74": "F100 1.57, F101 1.58, O78 1.59, O77 1.61", "O78": "Si74 1.59, Si71 1.62"}, "bader_charges_e": {"Si74": 3.27, "O78": -1.63}, "gap_eV": {"r²SCAN+rVV10": 6.33, "HSE06-D3(BJ)": 7.41}, "band_edges_from_the_vacuum_eV": {"r²SCAN+rVV10": {"highest_filled": -8.03, "lowest_empty": -1.7}, "HSE06-D3(BJ)": {"highest_filled": -8.98, "lowest_empty": -1.57}}, "dipole_e_Å": -0.29, "angles_deg": {"Si74–O78–Si71": 152}}, {"state": "the arriving gas", "is": "a molecule of NH₃", "lengths_Å": {"N103–H104": 1.01}, "stiff_vibrations_per_cm": [1663, 1665, 3449, 3570, 3574], "bonded_neighbours_Å": {"N103": "H105 1.01, H104 1.01, H106 1.01", "H104": "N103 1.01"}, "bader_charges_e": {"N103": -1.23, "H104": 0.41}, "homo_lumo_gap_eV": {"r²SCAN+rVV10": 6.21, "HSE06-D3(BJ)": 6.75}}, {"state": "the adsorbed complex", "is": "a minimum off the path, the lowest that was found with the gas whole, which may lie at another site", "energy_eV": -0.82, "lengths_Å": {"N103–H104": 1.02, "N103–H93": 1.64, "H104–O98": 2.12}, "stiff_vibrations_per_cm": [1651, 1671, 3405, 3518, 3558], "bonded_neighbours_Å": {"H93": "O92 1.02", "O98": "H99 0.97, Si79 1.62", "N103": "H105 1.02, H106 1.02, H104 1.02", "H104": "N103 1.02"}, "bader_charges_e": {"H93": 0.68, "O98": -1.48, "N103": -1.26, "H104": 0.46, "sum over the atoms from the gas": 0.08}, "gap_eV": {"r²SCAN+rVV10": 5.81, "HSE06-D3(BJ)": 6.82}, "dipole_e_Å": -0.62}, {"state": "the path's start", "is": "a minimum", "energy_eV": -0.3, "lengths_Å": {"Si74–N103": 2.04, "O78–H104": 2.55, "N103–H104": 1.02, "Si74–O78": 1.65}}, {"state": "intermediate 1", "is": "a minimum", "energy_eV": 0.53, "lengths_Å": {"Si74–N103": 1.81, "O78–H104": 2.51, "N103–H104": 1.02, "Si74–O78": 2.92}, "other_bonds_since_the_reactants": "O78–H91 formed, and O90–H91 parted"}, {"state": "the saddle", "is": "a saddle", "energy_eV": 0.57, "lengths_Å": {"Si74–N103": 1.8, "O78–H104": 1.97, "N103–H104": 1.03, "Si74–O78": 3.27}, "angles_deg": {"H104–N103–Si74": 108, "O78–Si74–N103": 57, "N103–H104–O78": 129, "Si74–O78–H104": 45}, "stiff_vibrations_per_cm": [1407, 1511, 1641, 3161, 3292, 3422], "bonded_neighbours_Å": {"Si74": "O77 1.56, F101 1.57, F100 1.57, N103 1.80", "O78": "H91 1.06, Si71 1.61", "N103": "H105 1.02, H104 1.03, H106 1.04, Si74 1.80", "H104": "N103 1.03"}, "bader_charges_e": {"Si74": 3.24, "O78": -1.53, "N103": -1.6, "H104": 0.55, "sum over the atoms from the gas": 0.06}, "gap_eV": {"r²SCAN+rVV10": 5.46, "HSE06-D3(BJ)": 6.46}, "dipole_e_Å": -0.16, "other_bonds_since_the_reactants": "O78–H91 formed, and O90–H91 parted"}, {"state": "the path's end", "is": "a minimum", "energy_eV": -0.03, "lengths_Å": {"Si74–N103": 1.71, "O78–H104": 1.0, "N103–H104": 1.71, "Si74–O78": 3.49}, "stiff_vibrations_per_cm": [1579, 2966, 3441, 3545], "bonded_neighbours_Å": {"Si74": "F101 1.58, F100 1.58, O77 1.60, N103 1.71", "O78": "H104 1.00, Si71 1.62", "N103": "H106 1.01, H105 1.02, Si74 1.71", "H104": "O78 1.00"}, "bader_charges_e": {"Si74": 3.23, "O78": -1.49, "N103": -1.67, "H104": 0.66, "sum over the atoms from the gas": -0.03}, "gap_eV": {"r²SCAN+rVV10": 6.39, "HSE06-D3(BJ)": 7.36}, "dipole_e_Å": -0.18}]}, "structures": {"about": "Positions in Å of the reacting groups and the atoms that hold them, with the vacuum along +z. The minima and saddles are r²SCAN+rVV10's. The slab is periodic in its plane, so two bonded atoms may be printed a cell apart.", "the path's start": "Si71 10.55 0.31 14.54; Si74 7.90 1.07 16.04; O77 6.71 0.39 15.10; O78 9.13 0.27 15.28; H91 8.29 -1.92 14.89; F100 7.61 0.43 17.47; F101 7.20 2.53 15.91; N103 9.35 2.21 16.91; H104 10.21 1.70 17.10; H105 9.59 3.03 16.35; H106 8.99 2.58 17.79", "the saddle": "Si71 10.61 0.21 14.57; Si74 6.62 1.90 15.83; O77 6.31 0.80 14.77; O78 9.34 0.11 15.55; H91 8.63 -0.65 15.35; F100 6.71 1.38 17.31; F101 5.62 3.11 15.85; N103 8.25 2.62 15.58; H104 8.94 1.98 16.01; H105 8.46 2.63 14.58; H106 8.31 3.61 15.89", "the path's end": "Si71 10.71 0.26 14.54; Si74 6.45 1.81 16.05; O77 6.32 0.81 14.81; O78 9.43 0.08 15.53; H91 8.26 -1.11 15.20; F100 6.00 1.07 17.38; F101 5.48 3.04 15.87; N103 8.07 2.29 16.31; H104 8.99 0.92 15.85; H105 8.36 3.09 15.75; H106 8.29 2.50 17.27"}, "notes_on_the_results": {"doubts": ["Si74–O78 parted between the path's start and intermediate 1, where no saddle was located, so the saddles given are those of other parts of the step.", "The path's start lies 0.51 eV above the adsorbed complex. No path up to it was converged, so a higher saddle may lie there.", "Intermediate 1 lies 0.83 eV above the path's start. No path up to it was converged, so a higher saddle may lie there.", "By intermediate 1, O90–H91 parted too. The equation doesn't show that, and the energies include it."]}, "run_times": ["search for the lowest product with the learned potential PET-MAD and D3(BJ), 2 runs (102 to 106 atoms): 494 to 700 s each on 16 vCPUs (AMD EPYC).", "relaxations with the learned potential PET-MAD and D3(BJ) (102 atoms): 377 s on 8 vCPUs (AMD EPYC).", "search for the step's paths with the learned potential PET-MAD and D3(BJ) (106 atoms): 4,300 s on 16 vCPUs (AMD EPYC).", "starts for a second search with the learned potential PET-MAD and D3(BJ) (106 atoms): 420 s on 8 vCPUs (AMD EPYC).", "searches for saddles and their ends with a learned potential, and not DFT (106 atoms): 57 s on one shared H100.", "single points on a second search's paths with the learned potential PET-MAD and D3(BJ) (106 atoms): 216 s on 4 vCPUs (AMD EPYC).", "first guesses at the step's saddles with the learned potential PET-MAD and D3(BJ) (106 atoms): 287 s on 16 vCPUs (Intel Xeon).", "relaxations with a learned potential, and not DFT (106 atoms): 57 s on one shared H100.", "checks of the proposed structures with the learned potential PET-MAD and D3(BJ) (106 atoms): 29 s on 8 vCPUs (Intel Xeon).", "single points of a molecule or a capped cluster in HSE06-D3(BJ), ωB97M-V, r²SCAN+rVV10, in a triple-zeta basis, in PySCF, 5 runs (4 to 18 atoms): 16 to 168 s each on 8 vCPUs (AMD EPYC).", "CCSD(T) of a molecule or a capped cluster in a triple-zeta basis, with MP2 in a quadruple-zeta one, in PySCF, 4 runs (14 to 18 atoms): 294 to 812 s each on 16 vCPUs (AMD EPYC, Intel Xeon).", "CCSD(T) of a molecule or a capped cluster in a triple-zeta basis, with MP2 in a quadruple-zeta one, in PySCF (4 atoms): 10 s on 8 vCPUs (AMD EPYC)."]}